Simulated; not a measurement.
{"series": "A molecule breaks one of a surface atom's bonds (the etchant: HF; the proton's relay: NH₃; the surface: amorphous Si₃N₄ with 4.3 NH₂ and 4.3 NH per nm²; the site: 2; the atom's end groups at first: F; the kind of bond: one to the solid; the earlier steps' gas: HF)", "what_changes": "the number of earlier steps on that atom, and where an atom has unlike bonds the one that breaks", "about": "These values are gathered from the members' own records, and the series may have further members that aren't given here. A pair of members is compared in the methods that have both. The methods disagree on it if two put it in opposite orders, each by more than any stated margin, and it's otherwise too close to tell if one is within that margin. Signs are counted likewise. A percentage is null where the mean size is within the margin. Agreement between methods doesn't show that they're right.", "quantities": [{"quantity": "the adsorption energy, in eV", "methods_and_checks": ["Plane-wave PAW DFT on slabs in VASP 6.6.1, with no zero-point terms. A learned potential proposed the structures, r²SCAN+rVV10 converged them, and any other method is a single point on those. Where 17 saddles from the same search were set against experiments, mostly for small molecules on silicon and metals, r²SCAN+rVV10's energy from the gas was off by 0.38 eV on average (70% of their mean size), and too low in 16. Against seven measured activation energies of eliminations from silanes, halodisilanes and germanes in the gas, r²SCAN+rVV10 with zero-point terms was off by 0.18 eV on average (8%), and missed our mark on the changes between like reactions (0.28 eV off, or about 100% of their mean size). On those molecules ωB97M-V (7%) and CCSD(T) (5%) met our marks. The highest step of one atom's removal didn't predict the measured activation energies of eight whole etches of Si and SiO₂, and missed our mark. Three of those, all by halogens or their atoms, had a stage for which no path to a stable product was found, and the other five were off by 0.8 eV on average (about 80%). These checks, and any counts of repeated searches, are from calculations in our DFT code, another code. The quickest 26 of 28 steps that were searched afresh in both codes had the same sort of outcome, though in one a search found only a part of the path. Their r²SCAN+rVV10 barriers and other energies differed by a mean 0.018 eV (under 2%), and by at most 0.05 eV but for two reaction energies (0.13 and 0.28 eV), whose searches probably found different products. The other 2 weren't compared. RPBE has no dispersion term, so can put a state that dispersion binds, as it does a large adsorbed molecule, far too high. The methods' agreement is therefore also counted without it."], "agreement": {"margin": 0.03, "all methods but RPBE": {"on_each_pair's_order": {"agree": 2, "disagree": 0, "too_close_to_tell": 1}}, "all methods": {"on_each_pair's_order": {"agree": 1, "disagree": 0, "too_close_to_tell": 2}}, "HSE06-D3(BJ) against r²SCAN+rVV10": {"on_each_pair's_order": {"agree": 2, "disagree": 0, "too_close_to_tell": 1}, "mean_difference": 0.0933, "mean_absolute_difference_as_percent_of_the_mean_size": 5.9}, "rev-vdW-DF2 against r²SCAN+rVV10": {"on_each_pair's_order": {"agree": 2, "disagree": 0, "too_close_to_tell": 1}, "mean_difference": 0.05, "mean_absolute_difference_as_percent_of_the_mean_size": 3.2}, "RPBE against r²SCAN+rVV10": {"on_each_pair's_order": {"agree": 1, "disagree": 0, "too_close_to_tell": 2}, "mean_difference": 0.75, "mean_absolute_difference_as_percent_of_the_mean_size": 47.8}}}, {"quantity": "the reaction energy, in eV"}]}